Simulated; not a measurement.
{"formula": "MnSnO3", "space_group": "R-3c", "property": "orbital make-up of the electronic states", "method": {"name": "r²SCAN+U (U = 1.7 eV on Mn), with Löwdin's projections of the states", "program": "our DFT code", "known_error": "In our tests on eleven compounds of Cr to Ni, VASP's U, which acts on other orbitals than our DFT code's, gave the d states 1 to 9 points more of the valence edge, in one made the lowest empty state another band's, and moved the d states' centre up by up to 0.4 eV and the anion's p down by up to 0.6 in the five where those were compared, while another choice of orbitals often changes a share by 10 to 60% of itself."}, "notes": ["Our DFT code projects the states on free atoms' orbitals, made orthogonal by Löwdin's method, and our own script averages over energy, so counts and shares are approximate.", "A shell's centre is the mean energy of the middle 80% of its filled states, over all its element's atoms, and its marks are the means around their 10% and 90% points. Its count includes its share of the bonds, so a formally empty shell has one too.", "What a shell has below the lowest energy that is counted, as in the 2s bands of N, O and F, is left out, so its count can be short.", "Energies are from the valence-band top, and states are counted down to −12 eV, or −17 for Sn 5s. A shell may have gaps between its marks, so its centre is a mean and needn't be a level. Weight in a distant band can pull a mark far out, and the centre too.", "The U lowers the filled states of the shell that it acts on and raises the empty ones, so these figures depend on its size.", "The shares of the highest filled and the lowest empty state are means over any states that are degenerate with them. Those within 0.3 eV can differ, since a flatter band nearby can outweigh that state.", "These states are calculated without spin–orbit coupling, which would split Sn 5p.", "The remaining notes are on the crystal's structure and ground state.", "In our tests on oxides of divalent Mn or Ni, the gap in r²SCAN with a U was mostly too narrow, by up to 1.8 eV.", "r²SCAN+U can choose the wrong magnetic order, or give one to a crystal that really has none."], "caution": "Some of these results are doubtful; see the notes after them.", "values": {"filled_shells": {"Mn 3d": {"electrons_per_atom": 5.2, "centre_eV": -2.26, "lower_mark_eV": -4.3, "upper_mark_eV": -0.4}, "Sn 5s": {"electrons_per_atom": 0.6, "centre_eV": -7.25, "lower_mark_eV": -8.4, "upper_mark_eV": -4.5}, "Sn 5p": {"electrons_per_atom": 0.9, "centre_eV": -4.73, "lower_mark_eV": -6.4, "upper_mark_eV": -2.7}, "O 2p": {"electrons_per_atom": 5.1, "centre_eV": -3.02, "lower_mark_eV": -5.9, "upper_mark_eV": -1.0}}, "shares_within_0.3_eV_of_the_valence_band_top_percent": {"O 2p": 54, "Mn 3d": 43, "Sn 5p": 1, "the rest": 2}, "shares_within_0.3_eV_of_the_conduction_band_bottom_percent": {"Sn 5s": 34, "O 2p": 13, "Mn 3d": 1, "Sn 5p": 1, "the rest": 51}, "shares_of_the_highest_filled_state_percent": {"O 2p": 59, "Mn 3d": 39, "the rest": 2}, "shares_of_the_lowest_empty_state_percent": {"Sn 5s": 35, "O 2p": 9, "the rest": 55}}, "structure": {"cell": {"a": 5.443, "c": 13.819}, "sites": [["Mn", "6a", 0, 0, 0.25], ["Sn", "6b", 0, 0, 0], ["O", "18e", 0.3757, 0, 0.25]], "relaxed_in": "r²SCAN+U (U = 1.7 eV on Mn)", "starting_structure": "a calculated one from the Open Quantum Materials Database"}, "ground_state": {"method": "r²SCAN+U", "program": "our DFT code", "energy_above_hull_meV_per_atom": 51, "magnetic_order": "antiferromagnetic"}, "notes_on_the_results": {"notes": ["The rest of the states lies in shells that aren't named, such as most elements' outer s, or in no orbital, as between the atoms. At the conduction-band bottom it is so large that the named shells are a poor description. Most metals' empty p shells aren't projected on, so their neighbours' counts and shares take in part of that weight.", "The remaining notes are on the crystal's structure and ground state.", "Another structure of this formula, a measured one (COD 1004021) in space group R-3, lies 49 meV per atom below the crystal."]}, "run_times": {"this_property": ["Our DFT code, r²SCAN+U single point with density of states (20 atoms, 6×6×6 k-mesh, 12×12×12 k-mesh for the density of states, spin-polarised): 98 s on 16 vCPUs (Intel Xeon)."]}}